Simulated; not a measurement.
{"compound": "V2(C10H15N)2(NMe2)4", "formula": "C28H54N6V2", "g_per_mol": 576.7, "ligands_with_charges_guessed_from_their_bond_lengths": {"C10H15N": "[N-2]C12CC3CC(CC(C3)C1)C2, bound by 1 N to 2 metal atoms", "NMe2": "C[N-]C, bound by 1 N"}, "crystal": "The start is a measured structure (at 190 K, Lorber and Vendier, 2013, doi:10.1039/c3dt50840d; COD 7021663). As it's used here, it's in C2/m and is made of molecules, with 1 C28H54N6V2 in a primitive cell.", "method": "Plane-wave PAW DFT in VASP 6.6.1, at 520 eV, without spin–orbit coupling. rev-vdW-DF2 relaxed the crystal, with its cell and in its starting symmetry unless a mode at Γ proved clearly unstable, and the free molecule. r²SCAN-D4, r²SCAN+rVV10 and, in all but the dearest crystals, PBE0-D4 are single points on those structures. The compound is taken to stay this crystal and to evaporate whole: melting, other crystal forms, the loss of a ligand and decomposition weren't calculated, so a value doesn't show that it can be sublimed. Each molecule is in a cube that keeps it over 9 Å from its images, with a dipole correction. The crystal's k-mesh is 2×2×2 for its energies, in a primitive cell of 8.6×9.9×9.9 Å. PBE0's exact exchange is cut off at 7 Å in both phases. No other size of molecule was tried in the vapour. Every method shares rev-vdW-DF2's harmonic vibrations. The crystal has no thermal expansion or disorder, which overstates the entropy of sublimation and the pressure. The gas is ideal, with one conformer and any mirror image. Above its melting point the real pressure is the liquid's, which is lower. The vibrations come from finite differences, of 0.007 Å in the gas and 0.007 Å in the crystal, in a cell of 180 atoms at one k-point, with Phonopy and no dipole–dipole correction. Imaginary modes count as real, and none as under 8 cm⁻¹. By our own approximation, each group that can turn has a weak further spring, so that its entropy tends to a free rotor's and doesn't grow without limit.", "known_errors": ["In a check against measurements, rev-vdW-DF2 met our marks for enthalpies and temperatures, but missed our mark for changes between like compounds. They're mostly halides, carbonyls, cyclopentadienyls and β-diketonates, with no amide or alkoxide. Some vibrations, single points and gases' shapes were redone after its first scores.", "On 69 measured crystals the enthalpy's mean error was 13% in rev-vdW-DF2, 13% in r²SCAN-D4, 19% in r²SCAN+rVV10 and 11% in PBE0-D4, with biases of +8%, +3%, +17% and +3%. Part of that is the measurements', as two of one compound differ by 13% on average, in the 39 that have several. In rev-vdW-DF2 the change between 92 like pairs was off by 14 kJ/mol (81% of its mean size), with the right sign in 40 of the 53 changes of 10 kJ/mol or more.", "On 29, the kelvins at which a measured pressure is reached were off by 8%, 12%, 8% and 12%, in that order of methods, and the pressures by a mean 1.0, 1.6, 1.0 and 1.7 powers of ten. For the 16 metal-organics, hypothetical packings included, log10 of the calculated pressure over the measured one averaged +1.2, +1.9, +0.1 and +2.4, and 9 M(acac)3's entropies of sublimation were 12 to 20% too high, which r²SCAN+rVV10's high enthalpies offset.", "Hypothetical packings were off by 24% in 25 enthalpies and 15% in 6 temperatures, in rev-vdW-DF2. The worst temperature, ZrBr4's, was off by -44%.", "A second DFT program, our DFT code, repeated 44 early crystals' static energies on the same structures. It differed by a mean 1.5% in r²SCAN+rVV10, but was always lower in rev-vdW-DF2: by 4 to 7% for compounds with carbon, and by up to 18% for halides.", "In small crystals, 680 eV (six tested) or finer grids (five) moved the static energies by 0.6% at most. Another 3 Å on the least vacuum and the mesh's least repeat (eleven) moved them by up to 0.3%, or 2% in SbI3. A larger cell for the vibrations moved six crystals' entropies by up to 1.6%, and their lowest optical modes by up to 7%, but in 39 whose first cell had forces of over 0.04 eV/Å it moved the entropy by up to 6%, and in 17 of those a low mode by 10 to 58%. ", "For a random 30 early molecules of over 35 atoms, a longer search of the gas's shapes, from another seed, gained at most 0.6 kJ/mol (0.3% of the static energy). "], "spin": {"net_unpaired_electrons": "0 (opposed spins)", "about": "The lowest that was found in r²SCAN, for the molecule in its starting shape. It's held in both phases, with the crystal's molecules parallel. The others may differ in a metal's own spin, and so needn't be a ladder of couplings. Only the net spin is held, and in rev-vdW-DF2 the moments vanish in the crystal and the gas, whose energies in it, structures and any vibrations are a closed shell's. Their strain there wouldn't cancel in the monomer's values, so those and any pressures are given only in rev-vdW-DF2. The monomer's spin was chosen separately.", "others_in_kJ_per_mol_above_it": {"0": 6, "2": 24, "4": 298, "6": 612}}, "sublimation": [{"change": "V2(C10H15N)2(NMe2)4, crystal → V2(C10H15N)2(NMe2)4, gas", "static_energy_kJ_per_mol": {"rev-vdW-DF2": 169.9, "PBE0-D4": 140.7, "range": "29.2 kJ/mol, 19% of their mean size"}, "enthalpy_at_298_K_kJ_per_mol": {"rev-vdW-DF2": 166.8, "PBE0-D4": 137.6, "range": "29.2 kJ/mol, 19% of their mean size"}, "entropy_at_298_K_and_1_bar_J_per_mol_K": 257, "zero_point_change_kJ_per_mol": -1.9}, {"change": "1/2 V2(C10H15N)2(NMe2)4, crystal → VC14H27N3 (the monomer), gas", "static_energy_kJ_per_mol": {"rev-vdW-DF2": 265.7}, "enthalpy_at_298_K_kJ_per_mol": {"rev-vdW-DF2": 261.4}, "entropy_at_298_K_and_1_bar_J_per_mol_K": 250, "zero_point_change_kJ_per_mol": -4.1}], "vapour_pressure_over_the_crystal": {"°C": [25, 225, 275, 325], "K_at_which_it_is_133_Pa_(1_Torr)": {"rev-vdW-DF2": 540}, "share_of_the_molecules_there": {"V2(C10H15N)2(NMe2)4": {"rev-vdW-DF2": 1.0}, "VC14H27N3 (the monomer)": {"rev-vdW-DF2": 3.2e-10}}}, "parts_of_the_first_static_energy_kJ_per_mol": {"parting_the_rigid_molecules_in_rev-vdW-DF2": 173.7, "their_relaxing_in_the_gas_in_rev-vdW-DF2": -3.8, "the_D4_term_of_PBE0-D4": 167.6}, "in_rev-vdW-DF2": {"mean_bonds_Å": {"measured": {"V–N": 1.863, "V to V (bridged, and perhaps no bond)": 2.501}, "relaxed_crystal": {"V–N": 1.867, "V to V (bridged, and perhaps no bond)": 2.467}, "gas": {"V–N": 1.866, "V to V (bridged, and perhaps no bond)": 2.455}}, "crystal": {"density_g_per_cm3": 1.281, "short_contacts_between_molecules_Å": {"H···H": 2.04, "C···H": 2.89, "C···C": 3.8}, "lowest_optical_modes_at_Γ_cm-1": "18i 3i 37 44 47 54 67 75 77 86 89 91", "space_group": "C2/m", "hall_symbol": "-C 2y", "cell_Å_and_degrees": [15.384, 12.525, 8.591, 90.0, 115.384, 90.0], "fractional_sites": "V 0.0000 0.9015 0.5000; N 0.0565 0.8171 0.3873; N 0.4194 0.5000 0.3432; C 0.0806 0.8445 0.2470; C 0.1024 0.7178 0.4702; C 0.1383 0.3995 0.9835; C 0.2091 0.5000 0.8129; C 0.2451 0.5000 0.2499; C 0.3173 0.4005 0.0801; C 0.1468 0.5000 0.0923; C 0.2189 0.4000 0.9227; C 0.3276 0.5000 0.1921; H 0.0438 0.9183 0.1836; H 0.0583 0.7799 0.1490; H 0.6593 0.3561 0.2917; H 0.0850 0.6982 0.5785; H 0.1820 0.7226 0.5214; H 0.0786 0.6502 0.3773; H 0.0671 0.3971 0.8711; H 0.1438 0.3270 0.0606; H 0.2650 0.5000 0.7641; H 0.1385 0.5000 0.6990; H 0.2531 0.5711 0.3314; H 0.3261 0.3283 0.1594; H 0.3761 0.3999 0.0387; H 0.0888 0.5000 0.1363; H 0.2136 0.3279 0.8452"}, "gas": {"V2(C10H15N)2(NMe2)4": {"search": "The learned potential OrbMol-v2 relaxed 40 shaken starts, with any groups turned, and no other isomer tried. DFT relaxed the shape that it has in the crystal's start, and the potential's lowest. They ended within 0.3 kJ/mol.", "ligand_atoms_at_bonding_distance": "V has 4 N (×2)", "dipole_D": 0.0, "symmetry_within_0.3_Å": {"symmetry_number": 2}, "lowest_modes_cm-1": "14i 5i 14 33 36 52 56 58 58 73 76 95", "structure_Å": "V -0.925 0.501 -0.632; V 0.925 -0.501 0.632; N -1.587 -0.221 -2.236; N -1.815 2.065 -0.090; N 1.587 0.221 2.236; N 1.815 -2.065 0.090; N 0.912 0.681 -0.794; N -0.912 -0.681 0.794; C -0.954 -1.119 -3.178; C -3.030 -0.165 -2.421; C -1.908 2.670 1.221; C -2.189 2.994 -1.147; C 0.954 1.119 3.178; C 3.030 0.165 2.421; C 2.189 -2.994 1.147; C 1.908 -2.670 -1.221; C 3.720 2.244 -3.663; C 2.456 4.192 -2.708; C 4.349 3.166 -1.414; C -2.456 -4.192 2.708; C -3.720 -2.244 3.663; C -4.349 -3.166 1.414; C 1.356 1.941 -2.877; C 3.244 0.917 -1.585; C 1.985 2.867 -0.632; C -1.356 -1.941 2.877; C -1.985 -2.867 0.632; C -3.244 -0.917 1.585; C 2.339 2.911 -3.551; C 4.232 1.886 -2.257; C 2.969 3.837 -1.302; C -2.339 -2.911 3.551; C -2.969 -3.837 1.302; C -4.232 -1.886 2.257; C 1.849 1.567 -1.462; C -1.849 -1.567 1.462; H 0.137 -1.072 -3.074; H -1.214 -0.840 -4.220; H -1.273 -2.173 -3.030; H -3.499 0.494 -1.674; H -3.495 -1.169 -2.325; H -3.285 0.222 -3.430; H -1.708 1.923 1.999; H -2.924 3.083 1.390; H -1.188 3.507 1.347; H -2.079 2.528 -2.139; H -1.560 3.908 -1.132; H -3.245 3.317 -1.035; H -0.137 1.072 3.074; H 1.214 0.840 4.220; H 1.273 2.173 3.030; H 3.499 -0.494 1.674; H 3.495 1.169 2.325; H 3.285 -0.222 3.430; H 2.079 -2.528 2.139; H 1.560 -3.908 1.132; H 3.245 -3.317 1.035; H 1.708 -1.923 -1.999; H 2.924 -3.083 -1.390; H 1.188 -3.507 -1.347; H 4.432 2.925 -4.163; H 3.650 1.332 -4.283; H 3.146 4.904 -3.195; H 1.472 4.689 -2.636; H 4.733 2.922 -0.406; H 5.072 3.861 -1.878; H -3.146 -4.904 3.195; H -1.472 -4.689 2.636; H -4.432 -2.925 4.163; H -3.650 -1.332 4.283; H -4.733 -2.922 0.406; H -5.072 -3.861 1.878; H 0.352 2.397 -2.801; H 1.249 1.020 -3.478; H 3.160 -0.015 -2.172; H 3.602 0.636 -0.579; H 0.984 3.325 -0.531; H 2.325 2.599 0.386; H -1.249 -1.020 3.478; H -0.352 -2.397 2.801; H -0.984 -3.325 0.531; H -2.325 -2.599 -0.386; H -3.160 0.015 2.172; H -3.602 -0.636 0.579; H 1.967 3.165 -4.560; H 5.222 1.401 -2.335; H 3.051 4.755 -0.693; H -1.967 -3.165 4.560; H -3.051 -4.755 0.693; H -5.222 -1.401 2.335"}, "VC14H27N3 (the monomer)": {"search": "The learned potential OrbMol-v2 relaxed 40 shaken starts, with its groups turned and its ligands swung about the metal. DFT relaxed the shape that it has in the crystal's start, and the potential's lowest. They ended within 0.3 kJ/mol. A longer search with the potential, from another seed, then proposed a form. DFT relaxed that, which gained under 0.3 kJ/mol, if anything.", "net_unpaired_electrons": 1, "ligand_atoms_at_bonding_distance": "V has 3 N", "dipole_D_in_r²SCAN": 0.94, "symmetry_within_0.3_Å": {"symmetry_number": 1}, "lowest_modes_cm-1": "13 27 33 41 42 99 110 112 126 178 199 203", "structure_Å": "V -0.916 -1.469 -0.945; N -0.187 -0.240 -0.114; N 0.026 -1.903 -2.518; N -2.473 -2.080 -0.082; C 1.246 -1.300 -3.029; C -0.442 -2.960 -3.401; C -3.066 -1.613 1.161; C -3.255 -3.160 -0.662; C 0.530 3.582 1.657; C 1.895 1.907 2.937; C 2.717 2.771 0.726; C -0.262 1.208 1.861; C 0.558 2.073 -0.351; C 1.926 0.396 0.931; C 0.467 2.354 2.581; C 1.289 3.218 0.370; C 2.655 1.543 1.650; C 0.486 0.826 0.562; H 1.589 -0.505 -2.357; H 1.082 -0.865 -4.037; H 2.052 -2.055 -3.127; H -1.366 -3.425 -3.024; H 0.316 -3.763 -3.505; H -0.656 -2.570 -4.417; H -2.468 -0.800 1.586; H -3.128 -2.435 1.903; H -4.099 -1.245 0.993; H -2.812 -3.520 -1.604; H -4.291 -2.834 -0.885; H -3.318 -4.027 0.027; H 1.037 4.417 2.172; H -0.492 3.922 1.410; H 2.423 2.718 3.471; H 1.862 1.037 3.616; H 3.277 2.524 -0.194; H 3.258 3.594 1.226; H -0.325 0.317 2.510; H -1.294 1.506 1.602; H -0.469 2.372 -0.625; H 1.082 1.803 -1.285; H 1.875 -0.502 1.571; H 2.462 0.111 0.008; H -0.082 2.612 3.504; H 1.331 4.098 -0.297; H 3.680 1.218 1.904"}}}, "doubts": ["Some of these results are doubtful; see the notes after them."], "notes_on_the_results": {"doubts": ["Free V2(C10H15N)2(NMe2)4 has 3 modes under 15 cm⁻¹ in size. Unless it's only a group's turning, such a mode swings too far in the harmonic model, and each may overstate the pressure two to four times.", "In r²SCAN-D4, r²SCAN+rVV10 the crystal and the gas settled with unlike moments, so those values are left out."]}, "run_times": ["r²SCAN single point on a molecule, to choose its spin, in VASP, 5 runs (90 atoms): 86 to 390 s each on 32 vCPUs (AMD EPYC, Intel Xeon).", "rev-vdW-DF2 relaxation of a crystal and its cell in VASP (90 atoms): 1,013 s on 16 vCPUs (AMD EPYC).", "rev-vdW-DF2 force constants of a crystal by finite differences in VASP, 4 runs (180 atoms): 5,100 to 9,997 s each on 16 vCPUs (AMD EPYC, Intel Xeon).", "phonons and free energies from the force constants, in Phonopy (90 atoms): 4 s on 4 vCPUs (AMD EPYC).", "single points on a crystal, up to r²SCAN+rVV10, in VASP (90 atoms): 1,091 s on 16 vCPUs (Intel Xeon).", "single points on a crystal, up to PBE0, in VASP (90 atoms): 11,726 s on 32 vCPUs (Intel Xeon).", "rev-vdW-DF2 single point on a molecule in its crystal's shape, in VASP (90 atoms): 535 s on 32 vCPUs (AMD EPYC).", "a search of a molecule's shapes, with the learned potential OrbMol-v2, 3 runs (45 to 90 atoms): 128 to 338 s each on 8 vCPUs (AMD EPYC, Intel Xeon).", "rev-vdW-DF2 relaxation of a molecule in VASP, 2 runs (90 atoms): 847 to 998 s each on 32 vCPUs (AMD EPYC, Intel Xeon).", "rev-vdW-DF2 force constants of a molecule by finite differences in VASP, 9 runs (90 atoms): 2,110 to 4,423 s each on 32 vCPUs (AMD EPYC, Intel Xeon).", "single points on a molecule, up to r²SCAN+rVV10, in VASP (90 atoms): 1,557 s on 32 vCPUs (AMD EPYC).", "single points on a molecule, up to PBE0, in VASP (90 atoms): 7,452 s on 32 vCPUs (AMD EPYC).", "r²SCAN single point on a molecule, to choose its spin, in VASP, 2 runs (45 atoms): 120 to 297 s each on 16 vCPUs (AMD EPYC, Intel Xeon).", "rev-vdW-DF2 relaxation of a molecule in VASP, 3 runs (45 atoms): 972 to 1,438 s each on 16 vCPUs (AMD EPYC, Intel Xeon).", "rev-vdW-DF2 force constants of a molecule by finite differences in VASP, 5 runs (45 atoms): 2,650 to 4,115 s each on 16 vCPUs (AMD EPYC, Intel Xeon).", "single points on a molecule, up to r²SCAN+rVV10, in VASP (45 atoms): 1,114 s on 16 vCPUs (AMD EPYC).", "single points on a molecule, up to PBE0, in VASP (45 atoms): 478 s on 16 vCPUs (Intel Xeon)."]}